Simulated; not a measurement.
{"formula": "CdFe2O4", "space_group": "Fd-3m", "property": "the band gap as a Kohn–Sham gap plus an explicit derivative discontinuity", "method": {"name": "the GLLB-SC potential, starting from the crystal as relaxed in r²SCAN+U (U = 2.5 eV on Fe)", "program": "GPAW 26.7.0", "run_in": "GLLB-SC", "in_general": "Kuisma and colleagues' potential (2010) models exact exchange, and jumps when an electron is added. It runs self-consistently on the ground state's structure, in any antiferromagnetic order, without spin–orbit coupling. Against measured gaps (Tran and Blaha's list, 2017), at measured cells, ours err by 0.35 eV without bias for 29 common s–p semiconductors. They average 0.8 eV too high for 19 wide-gap insulators, and 0.9 too low for four copper(I) compounds. GPAW gives the levels and the discontinuity, and our own scripts find the band edges. Any check in JDFTx uses pseudopotentials from an atomic solver of our own, since it can't read GPAW's files.", "caveats": ["GLLB-SC is erratic for antiferromagnets. In our tests Fe₂O₃'s gap lay 2.8 eV over the measured one, and those of MnO, Cr₂O₃, CoO and NiO 0.3 to 1.3 under."]}, "notes": ["GLLB-SC is erratic for antiferromagnets. In our tests Fe₂O₃'s gap lay 2.8 eV over the measured one, and those of MnO, Cr₂O₃, CoO and NiO 0.3 to 1.3 under. Where a second program found a gap too, that differed from GPAW's by up to 0.9 eV."], "values": {"band_gap_in_GLLB-SC_in_eV": 4.54, "excess_of_the_least_direct_gap_over_the_band_gap_in_GLLB-SC_in_eV": 0}, "structure": {"origin_choice": 2, "cell": {"a": 8.733}, "sites": [["Cd", "8a", 0.125, 0.125, 0.125], ["Fe", "16d", 0.5, 0.5, 0.5], ["O", "32e", 0.2673, 0.2673, 0.2673]], "relaxed_in": "r²SCAN+U (U = 2.5 eV on Fe)", "starting_structure": "a calculated one from the Materials Project"}, "notes_on_the_results": {"notes": ["Band gap in GLLB-SC, by GPAW, on the structure and in the magnetic order that r²SCAN+U gave: 4.54 eV, direct. That is in the zone of the magnetic cell, which is twice as large as the crystal's primitive cell and folds its bands.", "The Kohn–Sham levels lie 3.21 eV apart, and the derivative discontinuity raises the empty ones by 1.33 eV.", "Band gap in r²SCAN+U itself, by our DFT code in the ground state: 2.40 eV, indirect.", "Moments within atomic spheres in GLLB-SC: Fe 4.52 μB (r²SCAN+U has 4.02)."]}, "run_times": {"this_calculation": ["GPAW, GLLB-SC ground state and band-edge search (28 atoms, 36 k-points, spin-polarised): 32 min on 16 vCPUs (Intel Xeon)."]}}